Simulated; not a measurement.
{"formula": "Ba2Mn(AsO4)2", "space_group": "P-1", "property": "refractive index and optical absorption", "method": {"name": "r²SCAN+U by independent particles, moved to HSE06's gap, without excitons, local fields, phonons or spin–orbit coupling", "program": "dft", "known_error": "We have no test on magnets, and in our tests on 54 other crystals with direct gaps over 1.2 eV, it missed the refractive index measured below the gap by 3% on average."}, "notes": ["In a magnet one shift for all transitions is crude, and those within an ion's own shell, which colour many such crystals, are missing.", "The onsets share the error of HSE06's gap. In our tests on eight chalcogenides of divalent manganese, HSE06 missed the measured gap by 0.3 eV on average, and was about 1 eV too narrow in the one oxide.", "The remaining notes are on the crystal's structure and ground state.", "In our tests on oxides of divalent Mn or Ni, the gap in r²SCAN with a U was mostly too narrow, by up to 1.8 eV.", "r²SCAN+U can choose the wrong magnetic order, or give one to a crystal that really has none."], "caution": "The crystal's structure or ground state is in some doubt; see the notes after the results.", "structure": {"cell": {"a": 5.287, "b": 5.771, "c": 7.242, "alpha": 75.2, "beta": 83.93, "gamma": 76.63}, "sites": [["Ba", "2i", 0.2375, 0.518, 0.6932], ["Mn", "1a", 0, 0, 0], ["As", "2i", 0.3624, 0.106, 0.245], ["O", "2i", 0.1726, 0.2658, 0.0564], ["O", "2i", 0.2783, 0.2761, 0.4086], ["O", "2i", 0.2904, 0.825, 0.2999], ["O", "2i", 0.319, 0.8994, 0.8173]], "relaxed_in": "r²SCAN+U (U = 1.7 eV on Mn)", "starting_structure": "a calculated one from the Open Quantum Materials Database"}, "values": {"refractive_index_at_long_wavelengths": 1.76, "electronic_permittivity": 3.11, "refractive_index_at_589_nm": 1.79, "refractive_index_at_589_nm_by_polarisation": {"at 43° from c": 1.75, "at 27° from a": 1.81, "at 27° from b": 1.81}, "birefringence_at_long_wavelengths": 0.062, "birefringence_at_589_nm": 0.065, "abbe_number": 45, "onset_of_direct_absorption_at_1_per_μm_eV": 4.64, "onset_above_band_gap_eV": 0.86, "onset_of_direct_absorption_at_10_per_μm_eV": 6.27, "direct_absorption_at_589_nm_per_μm": 0, "efficiency_of_an_ideal_solar_cell_0.5_μm_thick_by_direct_absorption_percent": 0.0}, "ground_state": {"method": "r²SCAN+U", "program": "dft", "energy_above_hull_meV_per_atom": 65, "magnetic_order": "antiferromagnetic"}, "notes_on_the_results": {"notes": ["Every transition is moved up by 1.01 eV, which makes the least direct gap 3.78 eV, as in HSE06. That is also its band gap.", "The transition across r²SCAN+U's least direct gap is forbidden or nearly so: its Kane energy 2|p|²/m is under 0.01 eV. The first transition at that point whose mean Kane energy is 1 eV or more lies 1.97 eV higher.", "Direct absorption that is under 1 per μm, but can still matter in a thick piece, begins at the least direct gap of 3.78 eV.", "Some polarisation reaches 1 per μm at 4.34 eV, and at 5.75 eV all of them do, a spread of 1.41 eV. The first polarisation lies at 40° from a and the last at 37° from b, 86° apart. In between, the strongest absorption falls back to 0.29 per μm, at 4.96 eV.", "Up to 11 eV, the mean ε₂, smoothed by 0.1 eV, has a peak of 3.0 at 8.0 eV.", "The remaining notes are on the crystal's structure and ground state.", "Another structure of this formula, one from the Materials Project in space group P2_1/c, lies 59 meV per atom below the crystal."]}, "run_times": {"this_property": ["HSE06 single point with band energies (26 atoms, 18 k-points, bands at 6 k-points, spin-polarised): 50 s on 16 vCPUs (AMD EPYC).", "r²SCAN+U single point with independent-particle optics (26 atoms, 112 k-points, 228 bands, k·p interpolation between the k-points, spin-polarised): 2.8 min on 16 vCPUs (AMD EPYC).", "r²SCAN+U single point with independent-particle optics (26 atoms, 112 k-points, 1 k-point for the optics, 73 empty bands, spin-polarised): 49 s on 16 vCPUs (AMD EPYC).", "Together these used 71 vCPU-minutes."]}}